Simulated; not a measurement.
{"formula": "CsTl(SH)2", "space_group": "I4/m", "property": "relaxed structure and formation energy", "method": {"name": "r²SCAN+rVV10", "program": "our DFT code"}, "notes": ["The values with spin–orbit coupling rest on a further run, with no atom moved. All the others leave it out. In our tests on six compounds, our DFT code and VASP differed by 0.01 eV per atom on average in the coupling's effect on the formation energy.", "The hull is built from a list of measured and predicted phases of these elements, in the same method. Most of those were relaxed by a learned potential and then loosely by DFT, which in a few left the potential's cell as it was.", "Without spin–orbit coupling, which lowers free atoms of Tl, Pb, Bi and Po, the cohesive energy is too high.", "The formation energy leaves out zero-point energy, which matters with so much hydrogen.", "Our list of phases has no other structure of this formula, so none was compared.", "The gap in r²SCAN+rVV10 is typically 20 to 30% too narrow, by our tests.", "With spin–orbit coupling a gap in r²SCAN+rVV10 is usually too narrow, so it needn't be nearer the real one than the gap without."], "values": {"formation_energy_eV_per_atom": -0.623, "energy_above_hull_meV_per_atom": 14, "cohesive_energy_eV_per_atom": 2.95, "band_gap_eV": 2.37, "gap_is_direct": true, "least_direct_gap_eV": 2.37, "density_g_per_cm3": 4.78, "volume_Å3_per_atom": 23.35, "magnetic_order": "none", "formation_energy_with_spin_orbit_eV_per_atom": -0.6, "band_gap_with_spin_orbit_eV": 2.15, "least_direct_gap_with_spin_orbit_eV": 2.15, "dimensions_of_bonding": 3, "is_polar": false, "nearest_neighbours_Å": {"H–S": 1.36, "Tl–S": 3.15, "Cs–S": 3.5}, "neighbours": {"Cs": "8 S (4 at 3.50 and 4 at 3.71 Å) and 4 Tl at 3.90 Å [distorted CsS₈ cube]", "Tl": "4 S at 3.15 Å, 1 Tl at 3.67 Å and 4 Cs at 3.90 Å", "H": "1 S at 1.36 Å, facing 1 S at 2.76 Å (S–H···S 179°)", "S": "1 H at 1.36 Å, 2 Tl at 3.15 Å and 4 Cs (2 at 3.50 and 2 at 3.71 Å)"}, "lowest_mixture_of_other_formulas": [{"formula": "CsSH", "space_group": "I4/m", "share_of_atoms": 0.5, "formation_energy_eV_per_atom": -0.973, "structure_is_from": "the Materials Project"}, {"formula": "TlSH", "space_group": "Pbcm", "share_of_atoms": 0.5, "formation_energy_eV_per_atom": -0.302, "structure_is_from": "OQMD"}], "energy_above_that_mixture_meV_per_atom": 14}, "structure": {"cell": {"a": 7.736, "c": 9.365}, "sites": [["Cs", "4d", 0, 0.5, 0.25], ["Tl", "4e", 0, 0, 0.1958], ["H", "8h", 0.2402, 0.3963, 0], ["S", "8h", 0.2212, 0.7528, 0]], "relaxed_in": "r²SCAN+rVV10", "before_relaxation": {"source": "a calculated one, made by putting other elements into a structure from the Materials Project or the Crystallography Open Database and relaxing it with the learned potential PET-OMat", "space_group": "I4/m", "cell": {"a": 8.371, "c": 10.046}, "sites": [["Cs", "4d", 0, 0.5, 0.25], ["Tl", "4e", 0, 0, 0.1791], ["H", "8h", 0.2317, 0.3338, 0], ["S", "8h", 0.1728, 0.7512, 0]]}}, "notes_on_the_results": {"notes": ["DFT reaches this structure both by itself and after a learned potential has taken the relaxation's first steps. No distortion of lower symmetry was looked for, except any that an order of spins or orbitals brings, so the crystal may be unstable against one.", "Through its 4 S, Tl shares a face with 1 Tl. That count leaves out Cs.", "The formation energy is relative to bcc Cs, hcp Tl, H₂ molecules and orthorhombic S₈.", "No moments survive from a start with parallel spins.", "The band gap is direct, at the zone-boundary point k = (0, 0, 1). Here k is in the reciprocal axes of the conventional cell."], "on_the_method": {"known_error": "On compounds with a large volume per atom in our tests, it missed measured formation enthalpies by 0.06 eV per atom and volumes by 1.7% on average. Its competing phases and elements may have used any of our builds. Put on one zero, their energies agreed within 0.13 meV per atom in nine of ten, but about one magnetic run in fifty ended in another state."}}, "run_times": {"relaxation_and_ground_state": ["Our DFT code, r²SCAN+rVV10 single point, 4 runs (12 atoms): from 5 s (5×5×5 k-mesh) to 23 s (3×3×3 k-mesh, spin-polarised) on 4 vCPUs, summing to 52 s.", "Our DFT code, r²SCAN+rVV10 relaxation, 3 runs (12 atoms): from 4 s (3×3×3 k-mesh, 2 steps) to 32 s (16 k-points, 7 steps) on 4 vCPUs, summing to 68 s.", "Our DFT code, r²SCAN+rVV10 single point with band energies (12 atoms, 45 k-points, bands at 45 k-points): 11 s on 16 vCPUs (Intel Xeon).", "Our DFT code, r²SCAN+rVV10 single point with band energies (12 atoms, 45 k-points, bands at 3 k-points): 10 s on 4 vCPUs (Intel Xeon).", "Our DFT code, r²SCAN+rVV10+SOC single point with band energies, 2 runs (12 atoms, 3×3×3 k-mesh): 12 s (bands at 7 k-points) and 13 s (with a search for the band edges over many further k-points) on 16 vCPUs (Intel Xeon).", "Together these used 18 vCPU-minutes."]}}